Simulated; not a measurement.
{"formula": "NiV2F12", "space_group": "P-1", "property": "electric field gradients and quadrupole couplings", "method": {"name": "r²SCAN+U+rVV10 (U = 2.4 eV on Ni and 1 eV on V)", "program": "our DFT code", "known_error": "In our tests on 74 crystals, none a known magnet or with a U, 83 quadrupole couplings lay typically 10% from the measured ones, but small ones can be far off, and in four salts with nearly degenerate d orbitals Fe's Mössbauer splittings were mostly 1.6 to 3 times too large."}, "notes": ["The gradients are for atoms at rest. Vzz is the tensor's principal value of largest size. A coupling is the size of eQVzz/h, for the isotope's tabulated quadrupole moment Q (Stone, IAEA, INDC(NDS)-0833, 2021). A site's number counts its element's sites in the structure's order.", "The gradient at Ni is less sure than the known error says. In our repeats of gradients over 0.3 × 10²¹ V/m² that passed our other checks, our DFT code's and VASP's sizes differed by over a quarter at 17 of 48 sites of Ni and 12 of 44 of Ir, against 4% of all others.", "The gradients are those of the magnetic state, whose order, uneven filling of the orbitals or slight distortion can give a site a gradient or an asymmetry that the structure's symmetry forbids. Where it makes a site's atoms differ, the largest is given. An NQR line leaves out the hyperfine field of that order, which would split it.", "The remaining notes are on the crystal's structure and ground state.", "In our tests on five chlorides and bromides, the gap in r²SCAN with a U was up to 1.5 eV too narrow. We have tested no fluoride, whose gap may be several eV too narrow.", "r²SCAN+U+rVV10 can choose the wrong magnetic order, or give one to a crystal that really has none."], "caution": "The crystal's structure or ground state is in some doubt; see the notes after the results.", "structure": {"cell": {"a": 4.797, "b": 5.169, "c": 8.438, "alpha": 74.38, "beta": 89.78, "gamma": 62.85}, "sites": [["Ni", "1a", 0, 0, 0], ["V", "2i", 0.2608, 0.5115, 0.7359], ["F", "2i", 0.0232, 0.2707, 0.4344], ["F", "2i", 0.0032, 0.7342, 0.8672], ["F", "2i", 0.0698, 0.2659, 0.802], ["F", "2i", 0.438, 0.7404, 0.7078], ["F", "2i", 0.4629, 0.7383, 0.066], ["F", "2i", 0.4816, 0.7331, 0.3627]], "relaxed_in": "r²SCAN+U+rVV10 (U = 2.4 eV on Ni and 1 eV on V)", "starting_structure": "a guess, made by putting other elements into another crystal's structure, and relaxing or resizing it with learned potentials"}, "values": {"sites": {"Ni": {"Vzz_1e21_V_per_m2": -0.52, "asymmetry": 0.56, "isotope": "61Ni", "quadrupole_coupling_size_MHz": 2.05, "highest_NQR_line_MHz": 1.08}, "V": {"Vzz_1e21_V_per_m2": 0.84, "asymmetry": 0.22, "Vzz_axis": "at 53° to its shortest bond (to F)", "isotope": "51V", "quadrupole_coupling_size_MHz": 1.06, "highest_NQR_line_MHz": 0.225}, "F1": {"Vzz_1e21_V_per_m2": 6.14, "asymmetry": 0.02}, "F2": {"Vzz_1e21_V_per_m2": 10.8, "asymmetry": 0.21}, "F3": {"Vzz_1e21_V_per_m2": 10.7, "asymmetry": 0.23}, "F4": {"Vzz_1e21_V_per_m2": 6.87, "asymmetry": 0.07}, "F5": {"Vzz_1e21_V_per_m2": 11.1, "asymmetry": 0.27}, "F6": {"Vzz_1e21_V_per_m2": 6.53, "asymmetry": 0.11}}}, "ground_state": {"method": "r²SCAN+U+rVV10", "program": "our DFT code", "energy_above_hull_meV_per_atom": 0, "magnetic_order": "ferromagnetic", "kind_of_order_is_decided_in_this_method": false}, "notes_on_the_results": {"notes": ["By Löwdin's projections, V's d orbitals hold 2.87 electrons, and dxy + dx²−y² − (dxz + dyz)/2 − dz² is +0.02, with z along the axis of Vzz. These counts move charge from anions to cations, so they compare only between sites with like neighbours, and to about 0.03 electron. A positive imbalance makes Vzz more positive, but uneven p orbitals, which aren't counted, often outweigh it.", "The remaining notes are on the crystal's structure and ground state.", "The magnetic order is undecided, since the lowest states are too close to rank with confidence."]}, "run_times": {"this_property": ["Our DFT code, r²SCAN+U+rVV10 single point with electric field gradients (15 atoms, 224 k-points, spin-polarised): 51 s on 16 vCPUs (AMD EPYC).", "Our DFT code, r²SCAN+U+rVV10 single point (15 atoms, 224 k-points, spin-polarised): 50 s on 16 vCPUs (AMD EPYC).", "Together these used 27 vCPU-minutes."]}}